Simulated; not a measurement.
{"formula": "HfCo4Sn", "space_group": "F-43m", "property": "electric field gradients and quadrupole couplings", "method": {"name": "r²SCAN", "program": "dft", "known_error": "In our tests on 74 crystals, none a known magnet or with a U, 83 quadrupole couplings lay typically 10% from the measured ones, but small ones can be far off, and in four salts with nearly degenerate d orbitals Fe's Mössbauer splittings were mostly 1.6 to 3 times too large."}, "notes": ["The gradients are for atoms at rest. Vzz is the tensor's principal value of largest size. A coupling is the size of eQVzz/h, for the isotope's tabulated quadrupole moment Q (Stone, IAEA, INDC(NDS)-0833, 2021).", "Spin–orbit coupling is left out, which can move the gradients at and beside Hf and Sn. In our tests it moved some heavy elements' by next to nothing, and Bi's in Bi₂Se₃ by over half.", "The gradients are those of the magnetic state, whose order, uneven filling of the orbitals or slight distortion can give a site a gradient or an asymmetry that the structure's symmetry forbids. Where it makes a site's atoms differ, the largest is given. An NQR line leaves out the hyperfine field of that order, which would split it.", "The remaining notes are on the crystal's structure and ground state.", "r²SCAN puts the magnetic metals Cr, Fe and Co too low in energy beside many of their compounds, so one that has been made can seem unstable, most of all where that element is among its competing phases.", "r²SCAN can give a metal moments that are too large, or that the real one lacks, and can choose the wrong order."], "values": {"sites": {"Hf": {"Vzz_1e21_V_per_m2": 0.0}, "Co": {"Vzz_1e21_V_per_m2": -6.11, "asymmetry": 0.0, "Vzz_axis": "along ⟨111⟩", "isotope": "59Co", "quadrupole_coupling_size_MHz": 62.1, "highest_NQR_line_MHz": 13.3}, "Sn": {"Vzz_1e21_V_per_m2": 0.0}}}, "structure": {"cell": {"a": 6.909}, "sites": [["Hf", "4a", 0, 0, 0], ["Co", "16e", 0.6265, 0.6265, 0.6265], ["Sn", "4c", 0.25, 0.25, 0.25]], "relaxed_in": "r²SCAN", "starting_structure": "a calculated one from the Alexandria database"}, "ground_state": {"method": "r²SCAN", "program": "dft", "energy_above_hull_meV_per_atom": 105, "magnetic_order": "ferromagnetic"}, "notes_on_the_results": {"notes": ["Among the atoms of Co, Vzz lies along 4 different directions.", "By Löwdin's projections, Co's d orbitals hold 7.80 electrons, and dxy + dx²−y² − (dxz + dyz)/2 − dz² is +0.03, with z along the axis of Vzz. These counts move charge from anions to cations, so they compare only between sites with like neighbours, and to about 0.03 electron. A positive imbalance makes Vzz more positive, but uneven p orbitals, which aren't counted, often outweigh it."]}, "run_times": {"this_property": ["r²SCAN single point with electric field gradients (6 atoms, 17×17×17 k-mesh, spin-polarised): 25 s on 16 vCPUs (AMD EPYC).", "r²SCAN single point with electric field gradients (6 atoms, 13×13×13 k-mesh, spin-polarised): 1.7 min on 4 vCPUs (Intel Xeon).", "r²SCAN single point (6 atoms, 10×10×10 k-mesh, spin-polarised): 62 s on 4 vCPUs (Intel Xeon).", "Together these used 18 vCPU-minutes."]}}